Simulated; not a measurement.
{"formula": "Sc2I3Cl", "space_group": "C2/m", "property": "relaxed structure and formation energy", "method": {"name": "r²SCAN+rVV10", "program": "our DFT code", "known_error": "On layered crystals in our tests, it missed measured formation enthalpies by 0.08 eV per atom and volumes by 1.9% on average. Its competing phases and elements may have used any of our builds. Put on one zero, their energies agreed within 0.13 meV per atom in nine of ten, but about one magnetic run in fifty ended in another state."}, "notes": ["The values with spin–orbit coupling rest on a further run, with no atom moved and the spins started along c. All the others leave it out. In our tests on six compounds, our DFT code and VASP differed by 0.01 eV per atom on average in the coupling's effect on the formation energy.", "The hull is built from a list of measured and predicted phases of these elements, in the same method. Most of those were relaxed by a learned potential and then loosely by DFT, which in a few left the potential's cell as it was.", "In our tests the cohesive energies of 22 transition metals missed by 0.4 eV per atom on average, and a compound carries its elements' errors in proportion.", "A label such as Sc1 counts that element's sites, in the structure's order.", "The formation energy is relative to hcp Sc (ferromagnetic in r²SCAN+rVV10, unlike the real metal; the moments lower that metal by about 40 meV per Sc atom), solid I₂ and Cl₂ molecules.", "Our list of phases has no other structure of this formula, so none was compared.", "Its gap is called direct or indirect in the zone of the magnetic cell, which is twice as large as the crystal's primitive cell and folds its bands.", "Without a U, the gap in r²SCAN+rVV10 of a compound with moments on an open d shell can be several times too narrow.", "r²SCAN+rVV10 can choose the wrong magnetic order, or give one to a crystal that really has none."], "caution": "Some of these results are doubtful; see the notes after them.", "values": {"formation_energy_eV_per_atom": -1.53, "energy_above_hull_meV_per_atom": 26, "cohesive_energy_eV_per_atom": 3.88, "band_gap_eV": 0.3, "gap_is_direct": false, "least_direct_gap_eV": 0.36, "density_g_per_cm3": 4.47, "volume_Å3_per_atom": 31.33, "magnetic_order": "antiferromagnetic", "kind_of_order_is_decided_in_this_method": true, "net_moment_μB_per_formula_unit": 0.0, "formation_energy_with_spin_orbit_eV_per_atom": -1.516, "band_gap_with_spin_orbit_eV": 0.29, "dimensions_of_bonding": 2, "is_polar": false, "nearest_neighbours_Å": {"Sc–Cl": 2.57, "Sc–I": 2.9}, "neighbours": {"Sc1": "2 Cl at 2.59 Å (102° apart), 4 I (1 at 2.90, 2 at 2.98 and 1 at 3.10 Å) and 2 Sc at 3.38 Å [ScCl₂I₄ octahedron, angles 84 to 103°]", "Sc2": "1 Cl at 2.57 Å, 5 I (2 at 2.92, 2 at 2.99 and 1 at 3.05 Å) and 2 Sc at 3.38 Å [ScClI₅ octahedron, angles 82 to 103°]", "I1": "3 Sc (2 at 2.99 and 1 at 3.10 Å)", "I2": "3 Sc (1 at 2.90 and 2 at 2.92 Å)", "I3": "3 Sc (2 at 2.98 and 1 at 3.05 Å)", "Cl": "3 Sc (1 at 2.57 and 2 at 2.59 Å)"}, "lowest_mixture_of_other_formulas": [{"formula": "Sc12I25", "space_group": "P-1", "share_of_atoms": 0.74, "formation_energy_eV_per_atom": -1.326, "structure_is_from": "the Materials Project"}, {"formula": "ScCl2", "space_group": "R3m", "share_of_atoms": 0.16, "formation_energy_eV_per_atom": -2.289, "structure_is_from": "Alexandria"}, {"formula": "Sc2Cl3", "space_group": "C2/m", "share_of_atoms": 0.1, "formation_energy_eV_per_atom": -2.083, "structure_is_by_analogy": true}], "energy_above_that_mixture_meV_per_atom": 26}, "structure": {"cell": {"a": 27.915, "b": 4.019, "c": 6.721, "beta": 94.08}, "sites": [["Sc", "4i", 0.1152, 0, 0.3531], ["Sc", "4i", 0.3802, 0, 0.0494], ["I", "4i", 0.0571, 0, 0.7296], ["I", "4i", 0.1915, 0, 0.081], ["I", "4i", 0.3239, 0, 0.4217], ["Cl", "4i", 0.4378, 0, 0.7686]], "relaxed_in": "r²SCAN+rVV10", "before_relaxation": {"source": "a calculated one from the Alexandria database", "space_group": "C2/m", "cell": {"a": 30.716, "b": 4.012, "c": 6.848, "beta": 95.68}, "sites": [["Sc", "4i", 0.1173, 0, 0.3369], ["Sc", "4i", 0.3792, 0, 0.0682], ["I", "4i", 0.0641, 0, 0.7016], ["I", "4i", 0.1865, 0, 0.0747], ["I", "4i", 0.3281, 0, 0.4297], ["Cl", "4i", 0.4321, 0, 0.797]]}}, "notes_on_the_results": {"notes": ["DFT reaches this structure both by itself and after a learned potential has taken the relaxation's first steps. No distortion of lower symmetry was looked for, except any that an order of spins or orbitals brings, so the crystal may be unstable against one.", "Through its 4 I and 2 Cl, Sc1 shares edges with 6 Sc. Through its 5 I and 1 Cl, Sc2 shares edges with 6 Sc.", "The strongest bonds, judged by their lengths, form layers, and the shortest contact between those is I–Cl at 3.92 Å.", "Spin–orbit coupling changes the gap by at most a third, and on average narrows the direct gaps by under a third of the least one, so the bands are taken not to be inverted by it. Its band edges weren't searched for again with spin–orbit coupling, so its gap with that may be too wide."]}, "run_times": {"relaxation_and_ground_state": ["The learned potential PET-MAD, first guess at the structure, which DFT may not use (12 atoms): 12 s on 4 vCPUs (AMD EPYC).", "Our DFT code, r²SCAN+rVV10 single point, 2 runs (12 atoms): 12 s (49 k-points, light settings) and 22 s (36 k-points, spin-polarised) on 4 vCPUs (Intel Xeon).", "Our DFT code, r²SCAN+rVV10 single point, 28 runs (spin-polarised): from 7 s (12 atoms, 64 k-points, light settings) to 2.3 min (24 atoms, 50 k-points, light settings) on 16 vCPUs (Intel Xeon), summing to 12 min.", "Our DFT code, r²SCAN+rVV10 relaxation, 6 runs (spin-polarised): from 8 s (12 atoms, 36 k-points, 2 steps) to 2.2 min (12 atoms, 120 k-points, 10 steps) on 16 vCPUs (Intel Xeon), summing to 4.2 min.", "Our DFT code, r²SCAN+rVV10 single point, 13 runs (spin-polarised, light settings): from 30 s (12 atoms, 49 k-points) to 2.5 min (12 atoms, 75 k-points) on 16 vCPUs (Intel Xeon), summing to 16 min.", "Our DFT code, r²SCAN+rVV10 single point with band energies, 4 runs (24 atoms, spin-polarised): from 58 s (60 k-points, bands at 15 k-points) to 2.1 min (60 k-points, bands at 84 k-points) on 16 vCPUs (Intel Xeon), summing to 5.7 min.", "Our DFT code, r²SCAN+rVV10+SOC single point with band energies (24 atoms, 20 k-points, bands at 9 k-points): 91 s on 16 vCPUs (Intel Xeon).", "Together these used 11 vCPU-hours."]}}